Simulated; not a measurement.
{"formula": "Ba2InOsO6", "space_group": "Fm-3m", "property": "effective masses", "method": {"name": "r²SCAN without spin–orbit coupling or phonons, as the bare bands' conductivity masses, averaged over each edge's carriers at 300 K", "program": "The DFT code and BoltzTraP2 26.3.1", "known_error": "We have no test on magnets, whose masses depend strongly on the functional."}, "notes": ["The distance to the next band is the least at one k-point, among the states within 0.1 eV of the edge.", "The masses are averaged over magnetic domains.", "Spin–orbit coupling on its heavy atoms can change the masses markedly.", "The moments are held in their order, which a real crystal may have lost at 300 K. Another order, even of nearly the same energy, can halve or double a heavy mass.", "The remaining notes are on the crystal's structure and ground state.", "The magnetic orders were compared without spin–orbit coupling, which is strong on Os, and can change which is lowest.", "r²SCAN can choose the wrong magnetic order, or give one to a crystal that really has none."], "caution": "Some of these results are doubtful; see the notes after them.", "values": {"electron_mass_mₑ": 2.5, "electron_density_of_states_mass_mₑ": 3.0, "effective_density_of_conduction_states_at_300_K_per_cm3": 1.3e+20, "distance_to_the_next_conduction_band_of_its_spin_eV": 0.22, "hole_mass_mₑ": 2.0, "hole_density_of_states_mass_mₑ": 3.1, "effective_density_of_valence_states_at_300_K_per_cm3": 1.4e+20, "distance_to_the_next_valence_band_of_its_spin_eV": 0.33}, "structure": {"cell": {"a": 8.237}, "sites": [["Ba", "8c", 0.25, 0.25, 0.25], ["In", "4a", 0, 0, 0], ["Os", "4b", 0.5, 0.5, 0.5], ["O", "24e", 0.2608, 0, 0]], "relaxed_in": "r²SCAN", "starting_structure": "a calculated one from the Materials Cloud three-dimensional crystals database, as copied in the data set Massive Atomic Diversity"}, "ground_state": {"method": "r²SCAN", "program": "dft", "energy_above_hull_meV_per_atom": 0, "magnetic_order": "antiferromagnetic"}, "notes_on_the_results": {"notes": ["The gap of these bands, 1.17 eV, is well under HSE06's, 2.41, so their edges may be other states than the real ones, or have other shapes.", "The magnetic cell is twice as large as the crystal's primitive cell. That folds the bands, so the next band can be the same one, brought from another wavevector.", "The remaining notes are on the crystal's structure and ground state.", "Without a U, the gap in r²SCAN of a compound with moments on an open d shell can be several times too narrow."]}, "run_times": {"this_property": ["r²SCAN single point with band energies, 5 runs (20 atoms, 150 k-points, spin-polarised): from 12 s (bands at 30 k-points) to 39 s (bands at 320 k-points) on 16 vCPUs (AMD EPYC), summing to 2.2 min.", "BoltzTraP2, band interpolation and Boltzmann transport (20 atoms, 14 bands, 232 irreducible k-points): 6 s on 4 vCPUs (Intel Xeon).", "Together these used 35 vCPU-minutes."]}}